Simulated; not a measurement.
{"formula": "CrPoBr", "space_group": "P3m1", "property": "effective masses", "method": {"name": "r²SCAN+rVV10 without spin–orbit coupling or phonons, as the bare bands' conductivity masses, averaged over each edge's carriers at 300 K", "program": "The DFT code and BoltzTraP2 26.3.1", "known_error": "We have no test on magnets, whose masses depend strongly on the functional."}, "notes": ["A carrier's mass is the harmonic mean over directions.", "The distance to the next band is the least at one k-point, among the states within 0.1 eV of the edge.", "A density-of-states mass is that of one band with both spins which would hold as many carriers.", "Spin–orbit coupling splits a degenerate valence top, and can make the holes' density-of-states mass lighter.", "The moments are held in their order, which a real crystal may have lost at 300 K. Another order, even of nearly the same energy, can halve or double a heavy mass.", "The remaining notes are on the crystal's structure and ground state.", "Nearly all the compounds of Po from which the hull is built are copies of like elements' compounds, so a missing competing phase is likelier than usual.", "Without spin–orbit coupling, the gap in r²SCAN+rVV10 of a compound of Pb, Bi or Po can be far wider than the real one, as it is in PbTe and Bi₂Te₃.", "With spin–orbit coupling a gap in r²SCAN+rVV10 is usually too narrow, so it needn't be nearer the real one than the gap without.", "r²SCAN+rVV10 can choose the wrong magnetic order, or give one to a crystal that really has none."], "caution": "Some of these results are doubtful; see the notes after them.", "values": {"electron_mass_mₑ": 1.0, "electron_masses_by_direction_mₑ": {"in the ab plane": 1.0, "along c": 1.0}, "electron_density_of_states_mass_mₑ": 1.4, "effective_density_of_conduction_states_at_300_K_per_cm3": 4.2e+19, "conduction_bottom_at": "K", "distance_to_the_next_conduction_band_of_its_spin_eV": 0.46, "distance_to_the_conduction_bottom_of_the_other_spin_eV": 1.29, "hole_mass_mₑ": 0.63, "hole_masses_by_direction_mₑ": {"in the ab plane": 0.44, "along c": 6.4}, "hole_density_of_states_mass_mₑ": 1.0, "effective_density_of_valence_states_at_300_K_per_cm3": 2.7e+19, "valence_top_at": "Γ", "distance_to_the_next_valence_band_of_its_spin_eV": 0.0, "distance_to_the_valence_top_of_the_other_spin_eV": 0.83}, "structure": {"cell": {"a": 3.842, "c": 6.533}, "sites": [["Cr", "1a", 0, 0, 0], ["Po", "1b", "1/3", "2/3", 0.2541], ["Br", "1c", "2/3", "1/3", 0.7728]], "relaxed_in": "r²SCAN+rVV10", "starting_structure": "a guess, made by putting other elements into another crystal's structure, with its cell estimated from like compounds, by learned potentials and a fit to DFT's volumes"}, "ground_state": {"method": "r²SCAN+rVV10", "program": "dft", "energy_above_hull_meV_per_atom": 0, "magnetic_order": "ferromagnetic"}, "notes_on_the_results": {"notes": ["Spin–orbit coupling, which is left out, takes much of r²SCAN+rVV10's gap, so the real masses may be far from these, and even several times lighter.", "Two bands of one spin meet at the valence top, to within 5 meV.", "The gap of these bands, 0.20 eV, is well under HSE06's, 0.36, but HSE06 can overstate the gaps of such compounds, so either may be the nearer.", "The real crystal may be a metal, without these band edges."]}, "run_times": {"this_property": ["r²SCAN+rVV10 single point with band energies (3 atoms, 576 k-points, bands at 94 k-points, spin-polarised): 67 s on 4 vCPUs (Intel Xeon).", "r²SCAN+rVV10 single point with band energies, 4 runs (3 atoms, 576 k-points, spin-polarised): from 9 s to 32 s (both of those: bands at 320 k-points) on 16 vCPUs, summing to 91 s.", "BoltzTraP2, band interpolation and Boltzmann transport (3 atoms, 4 bands, 594 irreducible k-points): 12 s on 4 vCPUs (Intel Xeon).", "Together these used 30 vCPU-minutes."]}}